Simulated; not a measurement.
{"series": "Knocking Mo off bare Mo(100), from atom 48", "what_changes": "the kick's angle from the normal, at one azimuth", "about": "These values are gathered from the members' own records, and the series may have further members that aren't given here. A pair of members is compared in the methods that have both. The methods disagree on it if two put it in opposite orders, each by more than any stated margin, and it's otherwise too close to tell if one is within that margin. Signs are counted likewise. A percentage is null where the mean size is within the margin. Agreement between methods doesn't show that they're right.", "quantities": [{"quantity": "the least kick that takes it off, in eV", "methods_and_checks": ["Molecular dynamics in r²SCAN in VASP, on few k-points, with each threshold found to within 3%. Where surfaces are compared, each has one site, chosen for its few bonds to the host, and beside a foreign atom if any is. It needn't be the easiest site. A group's atoms all get the same velocity, and the threshold for a recoil of just one of them could be quite different. A sample was searched again in other functionals. Three thresholds in r²SCAN were checked against electron-beam damage. A threshold's largest part is the energy to free an atom, which was checked by 24 elements' cohesive energies, without zero-point or spin–orbit terms. In r²SCAN those are a mean of 0.36 eV (6%) off, and the differences between elements 0.51 eV (25%), of which 94% have the right sign. The three thresholds meet the marks that were set beforehand, but those differences miss theirs, of 20%, so a comparison between elemental solids is rough."], "members": [{"member": "0°", "r²SCAN": 6.59}, {"member": "25°", "note": "After a weaker kick it comes back while moving fast sideways, and might then bounce off.", "r²SCAN": 8.47}, {"member": "50°", "note": "It probably has to squeeze past another atom. After a weaker kick it comes back while moving fast sideways, and might then bounce off.", "r²SCAN": 15.7}]}, {"quantity": "the frozen removal energy, in eV", "methods_and_checks": ["In VASP, on few k-points. The energy to take the kicked atoms far away with every atom frozen, theirs and the slab's, as single points on the r²SCAN structure. The slab and the free atoms are each neutral, and each the lowest that a few starting spins led to. The other methods start from r²SCAN's electronic states, and only rVV10 has long-range dispersion. Nothing relaxes, so it's more than a desorption energy. It can't be measured."], "members": [{"member": "0°", "r²SCAN": 6.38, "r²SCAN+rVV10": 6.76, "PBEsol": 7.97, "RPBE": 6.24}, {"member": "25°", "r²SCAN": 6.38, "r²SCAN+rVV10": 6.76, "PBEsol": 7.97, "RPBE": 6.24}, {"member": "50°", "r²SCAN": 6.38, "r²SCAN+rVV10": 6.76, "PBEsol": 7.97, "RPBE": 6.24}], "agreement": {"margin": 0.1, "all methods": {"on_each_member's_sign": {"agree": 3, "disagree": 0}, "on_each_pair's_order": {"agree": 0, "disagree": 0, "too_close_to_tell": 3}}, "r²SCAN+rVV10 against r²SCAN": {"on_each_member's_sign": {"agree": 3, "disagree": 0}, "on_each_pair's_order": {"agree": 0, "disagree": 0, "too_close_to_tell": 3}, "mean_difference": 0.38, "mean_absolute_difference_as_percent_of_the_mean_size": 6.0, "mean_absolute_difference_in_changes_between_members_as_percent_of_their_mean_size": null}, "PBEsol against r²SCAN": {"on_each_member's_sign": {"agree": 3, "disagree": 0}, "on_each_pair's_order": {"agree": 0, "disagree": 0, "too_close_to_tell": 3}, "mean_difference": 1.59, "mean_absolute_difference_as_percent_of_the_mean_size": 24.9, "mean_absolute_difference_in_changes_between_members_as_percent_of_their_mean_size": null}, "RPBE against r²SCAN": {"on_each_member's_sign": {"agree": 3, "disagree": 0}, "on_each_pair's_order": {"agree": 0, "disagree": 0, "too_close_to_tell": 3}, "mean_difference": -0.14, "mean_absolute_difference_as_percent_of_the_mean_size": 2.2, "mean_absolute_difference_in_changes_between_members_as_percent_of_their_mean_size": null}}}]}